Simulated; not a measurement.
{"formula": "YbF3", "space_group": "Pnma", "property": "surface energy and band edges", "of": {"face": "(0 1 0)", "termination": "F, with YbF at 1.27 Å beneath it as cut"}, "method": {"name": "r²SCAN on a slab", "program": "dft"}, "notes": ["The cut breaks 14.3 Yb–F (2.31 Å) bonds per nm², for the two new faces together.", "The slab is bare and stoichiometric. A learned potential (PET-OMat) chose its cut and starting positions, from which r²SCAN relaxed it, with its middle held.", "The values leave out spin–orbit coupling.", "The remaining notes are on the crystal's structure and ground state.", "r²SCAN binds trivalent Yb too weakly, by about 0.6 eV for each Yb atom beyond its usual error, and divalent YbCl₂ by 0.4, in our tests against measurement. It also puts Yb's filled 4f levels too high, which narrows the gap of a compound of divalent Yb or closes it.", "Beside the open 4f shell of trivalent Ce, Eu or Yb, the gap in r²SCAN usually opens at the 4f levels, and was 4 to 8 times too narrow in our tests on five oxides.", "With spin–orbit coupling a gap in r²SCAN is usually too narrow, so it needn't be nearer the real one than the gap without.", "r²SCAN can choose the wrong magnetic order, or give one to a crystal that really has none."], "caution": "Some of these results are doubtful; see the notes after them.", "values": {"surface_energy_J_per_m2": null, "ionisation_energy_eV": null, "electron_affinity_eV": null}, "structure": {"cell": {"a": 6.062, "b": 6.785, "c": 4.598}, "sites": [["Yb", "4c", 0.1337, 0.25, 0.0445], ["F", "4c", 0.4697, 0.25, 0.8806], ["F", "8d", 0.1639, 0.5632, 0.8544]], "relaxed_in": "r²SCAN", "starting_structure": "a measured one from the Crystallography Open Database", "slab": {"atoms": 48, "thickness_A": 20.4, "surface_cell": {"a": 4.6, "b": 6.06, "gamma": 90.0}}}, "ground_state": {"method": "r²SCAN", "program": "dft", "energy_above_hull_meV_per_atom": 0, "magnetic_order": "ferromagnetic"}, "notes_on_the_results": {"notes": ["Those differ slightly, which adds to the error of any difference between the runs, and can by itself fail a check.", "The slab, or the cell that it's set against, may not have kept the crystal's state of spins and orbitals. So its figures are unreliable, and none is given as a value."], "on_the_method": {"known_error": "None applies, since it gives no value."}}, "run_times": {"this_property": ["The learned potential PET-OMat, first guess at the structure, which DFT may not use (16 atoms): 15 s on 4 vCPUs (AMD EPYC).", "The learned potential PET-OMat, screening and relaxations of candidate slabs, 3 runs (at most 96 atoms): from 77 s (1 face) to 4.0 min (13 faces) on 16 vCPUs, summing to 8.0 min.", "r²SCAN relaxation in a fixed cell, 4 runs (spin-polarised, cell with vacuum): from 33 s (32 atoms, 12 k-points, 6 steps) to 3.4 min (80 atoms, 16 k-points, 6 steps) on 16 vCPUs (AMD EPYC), summing to 6.2 min.", "r²SCAN single point, 9 runs (spin-polarised): from 10 s (16 atoms, 175 k-points) to 3.0 min (80 atoms, 25 k-points, cell with vacuum) on 16 vCPUs (AMD EPYC), summing to 8.5 min.", "r²SCAN single point (16 atoms, 80 k-points, spin-polarised): 22 s on 4 vCPUs (AMD EPYC).", "r²SCAN single point with band energies, 2 runs (spin-polarised, cell with vacuum): 2.2 min (48 atoms, 35 k-points, bands at 22 k-points) and 4.6 min (80 atoms, 25 k-points, bands at 16 k-points) on 16 vCPUs (AMD EPYC).", "r²SCAN single point with band energies (16 atoms, 54 k-points, bands at 1 k-point, spin-polarised): 16 s on 4 vCPUs (AMD EPYC).", "HSE06 single point with band energies (16 atoms, 54 k-points, bands at 1 k-point, spin-polarised): 6.6 min on 16 vCPUs (AMD EPYC).", "HSE06 single point, with its SCF unconverged, 4 runs (spin-polarised, cell with vacuum): from 5.8 min (32 atoms, 12 k-points) to 18 min (48 atoms, 9 k-points) on 16 vCPUs (AMD EPYC), summing to 43 min.", "r²SCAN relaxation in a fixed cell (48 atoms, 9 k-points, spin-polarised, cell with vacuum, 12 steps): 77 min on 16 vCPUs (AMD EPYC).", "r²SCAN single point, with its SCF unconverged (48 atoms, 20 k-points, spin-polarised, cell with vacuum): 11 min on 16 vCPUs (AMD EPYC).", "r²SCAN single point (48 atoms, 20 k-points, spin-polarised, cell with vacuum): 21 min on 32 vCPUs (AMD EPYC).", "Together these used 56 vCPU-hours.", "These runs were for 3 cuts of its faces together."]}}